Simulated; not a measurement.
{"formula": "NH4Sc(NH3)F4", "space_group": "C2", "property": "band gap", "method": {"name": "HSE06, without phonons or spin–orbit coupling, but for the values that name the coupling", "program": "dft"}, "caution": "The crystal's structure or ground state is in some doubt; see the notes after the results.", "structure": {"cell": {"a": 10.205, "b": 6.719, "c": 7.66, "beta": 115.07}, "sites": [["Sc", "2a", 0, 0, 0], ["Sc", "2b", 0, 0.0038, 0.5], ["N", "4c", 0.0986, 0.5108, 0.3419], ["N", "4c", 0.2359, 0.0022, 0.053], ["H", "4c", 0.0195, 0.6031, 0.3443], ["H", "4c", 0.0601, 0.4368, 0.211], ["H", "4c", 0.1296, 0.4106, 0.4541], ["H", "4c", 0.1855, 0.5976, 0.3551], ["H", "4c", 0.2163, 0.6255, 0.8674], ["H", "4c", 0.217, 0.3833, 0.8597], ["H", "4c", 0.2367, 0.4956, 0.0597], ["F", "2a", 0, 0.2978, 0], ["F", "2a", 0, 0.714, 0], ["F", "4c", 0.0757, 0.011, 0.2922], ["F", "4c", 0.1335, 0.7901, 0.651], ["F", "4c", 0.1502, 0.2161, 0.6317]], "relaxed_in": "r²SCAN+rVV10", "starting_structure": "a guess, made by putting other elements into another crystal's structure, and relaxing or resizing it with learned potentials"}, "values": {"band_gap_eV": 7.68, "gap_type": "direct", "valence_top_at": "Γ", "conduction_bottom_at": "Γ", "least_direct_gap_eV": 7.68, "band_gap_with_spin_orbit_eV": 7.68}, "ground_state": {"method": "r²SCAN+rVV10", "program": "dft", "energy_above_hull_meV_per_atom": 0, "band_gap_eV": 6.13, "magnetic_order": "none"}, "notes_on_the_results": {"notes": ["Spin–orbit coupling doesn't change the gap in r²SCAN on this structure, and so is taken not to change HSE06's.", "The remaining notes are on the crystal's structure and ground state.", "The crystal's relaxation began in space group P1 with 28 atoms in the primitive cell, and ended within 0.03 Å of the higher symmetry of space group C2.", "Started from a learned potential's guess instead, DFT relaxes the crystal into another form, with space group P-1 and 8.72 Å³ per atom, which is 3 meV per atom lower."], "on_the_method": {"known_error": "In our tests on 19 halides to which it gave over 6 eV, HSE06 was 2 eV narrower than the measured gap on average."}}, "run_times": {"this_property": ["HSE06 single point with band energies (28 atoms, 3×3×3 k-mesh, bands at 7 k-points): 17 s on 16 vCPUs (AMD EPYC).", "r²SCAN single point, 2 runs (28 atoms): 5 s (48 k-points) and 12 s (168 k-points) on 16 vCPUs.", "r²SCAN single point with band energies, 2 runs (28 atoms, 48 k-points): 8 s (bands at 7 k-points) and 13 s (bands at 154 k-points) on 16 vCPUs.", "r²SCAN+SOC single point with band energies (28 atoms, 48 k-points, with a search for the band edges over many further k-points): 47 s on 16 vCPUs (Intel Xeon).", "Together these used 27 vCPU-minutes.", "Of these, the runs added for a study of the band edges with spin–orbit coupling (methods run: r²SCAN, r²SCAN+SOC) used 23 vCPU-minutes.", "A calculation may also rest on runs that weren't added for it."]}}